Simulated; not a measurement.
{"material": "amorphous SiO₂", "defect": "interstitial Li", "method": "These results are calculated by density functional theory, in the hybrid HSE06 unless a key names another functional. The film is modelled by 6 periodic cells, with no surface, which were chosen from 12 for a low energy, a wide gap and few dangling bonds. First the learned potential PET-MAD-S 1.6 quenched them from the melt at about 80 K/ps, with springs to keep hot anions from pairing. r²SCAN then aged each by keeping whichever of over 100 local disturbances lowered it, and r²SCAN+rVV10 relaxed it to zero stress. Plain r²SCAN then relaxed its atoms once more. Each site is a random hollow of a cell. The film only relaxes about the defect, and isn't melted or annealed with it, so an impurity that was there during growth may be bonded otherwise. The search can move the defect by a bond or more, and to another place at each charge. Our plane-wave PAW DFT code relaxed each charge at fixed volume and spin, first in r²SCAN (500 eV) from distorted starts and from the neighbouring charges' structures, and then in HSE06 (450 eV) from the best of those, at the k-point (¼, ¼, ¼), with Γ too for the band edges. Spin–orbit coupling and zero-point motion are left out. Charged cells have Kumagai and Oba's correction, and vertical levels that of Gake et al., both in our own code, with the film's dielectric constants from perturbation theory in r²SCAN, at Γ in one to three of its cells.", "known_error": "In our tests, mostly on vacancies, H and main-group guests in oxides and nitrides, a site's thermodynamic level in HSE06 moved by 0.05 eV in VASP at the same structures (root mean square), by 0.2 in a cell four times as large, and by 0.2 with 60% more starts, which moved a mean of six sites by 0.1. Most hardly moved, and a few by 1 eV or more. Those starts moved HSE06's vertical levels by 0.4 eV, and formation energies in both HSE06 and r²SCAN by 0.2, apart from two sites in Si₃N₄. Where we compared them, HSE06's gaps of such cells lay from about 1.5 eV under measured ones (SiO₂ and AlN) to about 1 over (Nb₂O₅), so whether a level near an edge is in a real film's gap isn't settled.", "check_against_measurements": "In HSE06, eleven vertical levels in amorphous oxides were 0.9 eV from measured absorption, photoemission and detrapping energies (root mean square), which misses our bar of 0.6, though an absorption also has the attraction that these leave out. The error in a change was 1.2 eV, against 2.1 for predicting none. HSE06's thermodynamic levels in two silicate glasses failed against redox potentials in melts: under 80% of pairs were in order, and changes were worse than predicting none. A melt compensates each charge and these cells don't, and the errors follow the defect's charge, by about 1 eV for each unit.", "warnings": ["Some of these results are doubtful; see the notes after them."], "definitions": "A level is the Fermi level at which two relaxed charges are equal in energy, whatever barrier lies between them. A vertical level keeps the atoms of its first charge, and has no attraction between electron and hole. Each method's edges are its own highest filled and lowest empty levels of the same cell with nothing added. They can be tail states, and they and the film's own traps can lie on the miscoordinated atoms that a fast quench leaves. U is the level at which a charge gains an electron less that at which it loses one. It is given only at sites where every carrier is on or beside the defect, and the spin on the Li changes in both steps with no bond between anions made or broken, so its mean needn't be the difference of the mean levels. A carrier counts as spread if under about half of it lies in a sphere of 15 atoms' volume. So small a cell can't hold a shallow, hydrogen-like state. A state with no unpaired electron is spin-restricted. Each method has its own state of each charge, which is the lowest that it found, except that one with a spread carrier has to be 0.7 eV lower to count, and one with a carrier trapped elsewhere 0.5 eV. Charges that weren't tried can be lower, as the film itself can trap further carriers. A bond is any contact within 0.45 Å of the covalent radii's sum that no third atom bridges at over 80°. Formation energies have the Fermi level at the method's own valence edge, and exchange atoms with bcc Li. They leave out what the glass itself gained, where undoing the defect shows a gain. If the Li held all the change, its formal valence would be the charge.", "charges_tried": ["+1", "0"], "sites": 6, "levels": [{"charges": "+1/0", "above_valence_edge_in_hse06_ev": {"mean": 6.64, "standard_deviation": 0.28, "sites": 6}, "below_conduction_edge_in_hse06_ev": {"mean": 0.85, "standard_deviation": 0.28, "sites": 6}, "above_valence_edge_by_site_in_hse06_ev": [6.77, 6.54, 6.12, 6.91, 6.74, 6.76], "above_valence_edge_in_r2scan_ev": {"mean": 5.69, "standard_deviation": 0.28, "sites": 6}, "notes_on_hse06": ["At 5 of the 6 sites the spin changes on the atoms beside the Li, and hardly on the Li itself."]}], "vertical_levels": [{"from_charge": "0", "to_charge": "+1", "above_valence_edge_in_hse06_ev": {"mean": 3.63, "standard_deviation": 0.41, "sites": 6}, "below_conduction_edge_in_hse06_ev": {"mean": 3.86, "standard_deviation": 0.42, "sites": 6}, "above_valence_edge_by_site_in_hse06_ev": [3.75, 3.05, 3.27, 4.17, 3.67, 3.87]}], "states_in_hse06": [{"charge": "+1", "sites_where_it_is_the_lowest_of_the_charges_tried_somewhere_in_the_gap": 6, "sites_by_unpaired_electrons": {"0": 6}, "bonds_of_the_added_Li": {"O": {"mean_number": 3.7, "mean_length_angstrom": 2.07}}, "formation_energy_in_r2scan_ev": {"mean": -4.77, "standard_deviation": 0.07, "sites": 6}}, {"charge": "0", "sites_by_where_its_carriers_lie": {"on or beside the defect": 6}, "sites_where_it_is_the_lowest_of_the_charges_tried_somewhere_in_the_gap": 6, "sites_by_unpaired_electrons": {"1": 6}, "sites_by_element_with_most_spin": {"Si": 6}, "spin_on_the_added_Li_where_the_state_has_unpaired_electrons": {"mean": 0.04, "standard_deviation": 0.07, "sites": 6}, "bonds_of_the_added_Li": {"O": {"mean_number": 3.3, "mean_length_angstrom": 1.99}}, "formation_energy_in_r2scan_ev": {"mean": 0.92, "standard_deviation": 0.24, "sites": 6}}], "film": {"cells": 6, "atoms_in_a_cell": {"O": 72, "Si": 36}, "atoms_of_all_its_cells_by_number_of_bonds_in_r2scan": {"O": {"2": 432}, "Si": {"4": 216}}, "density_in_r2scan_rvv10_g_per_cm3": 2.26, "static_dielectric_constant_in_r2scan": 3.8, "electronic_dielectric_constant_in_r2scan": 2.14, "gap_in_hse06_ev": 7.49, "gap_in_r2scan_ev": 6.37, "cells_found_to_trap_one_hole_stably_with_nothing_added_in_hse06": "2 of 6", "cells_found_to_trap_one_electron_stably_with_nothing_added_in_hse06": "1 of 6"}, "notes_on_the_results": {"warnings": ["HSE06 often shares a hole between two O in silica, as at five of our six sites of Al there, where spin resonance finds it on one."]}, "run_times": ["a batch of r²SCAN relaxations in our DFT code, 61 runs (108 to 109 atoms): 15 to 783 s each on 16 vCPUs (AMD EPYC, Intel Xeon).", "a batch of r²SCAN single points in our DFT code, 6 runs (108 atoms): 9 to 12 s each on 16 vCPUs (AMD EPYC).", "a batch of HSE06 relaxations in our DFT code, 26 runs (108 to 109 atoms): 58 to 619 s each on 16 vCPUs (AMD EPYC).", "a batch of HSE06 single points in our DFT code, 12 runs (108 to 109 atoms): 28 to 119 s each on 16 vCPUs (AMD EPYC)."]}